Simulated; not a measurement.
{"formula": "Sr2FeO3Br", "space_group": "P4/nmm", "property": "core-level binding energy in X-ray photoemission", "of": {"line": "Br 3d5/2"}, "method": {"name": "r²SCAN+U (U = 2.5 eV on Fe) without the valence electrons' spin–orbit coupling, with a core electron taken out of one atom in a supercell of 112 atoms, and the valence electrons relaxed (ΔSCF)", "program": "dft", "known_error": "We have set no line with a U against a measurement. Without one, r²SCAN's own energies in crystals with a gap were usually too high, by up to 1.3 eV for a 1s line and 3.8 for others."}, "notes": ["The spins were started in the crystal's antiferromagnetic order.", "Counted from the valence band's top, an energy tells as much of that top as of the atom's charge, and a spectrum that is counted from the Fermi level would lie higher.", "The energies are the calculation's own, with no measured line to set their scale. In the supercell, the DFT code's search for a lower state of the electrons was off. Satellites, vibrations and surfaces are left out.", "The remaining notes are on the crystal's structure and ground state.", "In our tests on oxides, the gap in r²SCAN with a U missed measured ones by 0.5 eV on average, and was about as often too wide as too narrow.", "r²SCAN+U+rVV10 can choose the wrong magnetic order, or give one to a crystal that really has none."], "values": {"binding_energy_from_the_valence_band_top_eV": 68.31, "counted_from": "the valence band's top"}, "structure": {"origin_choice": 2, "cell": {"a": 3.929, "c": 15.15}, "sites": [["Sr", "2c", 0.25, 0.25, 0.0905], ["Sr", "2c", 0.25, 0.25, 0.3234], ["Fe", "2c", 0.25, 0.25, 0.8048], ["O", "2c", 0.25, 0.25, 0.9299], ["O", "4f", 0.75, 0.25, 0.2168], ["Br", "2c", 0.25, 0.25, 0.5848]], "relaxed_in": "r²SCAN+U+rVV10 (U = 2.5 eV on Fe)", "starting_structure": "a measured one from the Crystallography Open Database"}, "ground_state": {"method": "r²SCAN+U+rVV10", "program": "dft", "energy_above_hull_meV_per_atom": 0, "magnetic_order": "antiferromagnetic"}, "notes_on_the_results": {"notes": ["The same calculation in plain r²SCAN gives 68.66 eV.", "The hole leaves the supercell charged. The DFT code adds 0.33 eV for its periodic images, with the electrons' permittivity of 4.3 to 5.0 that it gives in PBEsol+U."]}, "run_times": {"this_property": ["r²SCAN+U single point (28 atoms, 16 k-points, spin-polarised): 23 s on 4 vCPUs (AMD EPYC).", "PBEsol+U DFPT permittivity and Born charges with their ground state (28 atoms, 36 k-points, further k-points of its own for the field's response, spin-polarised): 82 s on 16 vCPUs (AMD EPYC).", "pydefect, image-charge correction: 2 s on 4 vCPUs (Intel Xeon).", "r²SCAN+U ΔSCF core-level binding energy from a ground state and a core-hole run (112 atoms, 4 k-points, spin-polarised): 7.8 min on 16 vCPUs (AMD EPYC).", "r²SCAN+U+rVV10 single point (28 atoms, 16 k-points, spin-polarised): 24 s on 4 vCPUs (AMD EPYC).", "r²SCAN single point (28 atoms, 16 k-points, spin-polarised): 20 s on 4 vCPUs (AMD EPYC).", "r²SCAN ΔSCF core-level binding energy from a ground state and a core-hole run (112 atoms, 4 k-points, spin-polarised): 6.3 min on 16 vCPUs (AMD EPYC).", "Together these used 4.2 vCPU-hours."]}}